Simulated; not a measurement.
{"formula": "PdP2O6", "space_group": "Pmna", "property": "refractive index and optical absorption", "method": {"name": "r²SCAN by independent particles, moved to HSE06's gap, without excitons, local fields, phonons or spin–orbit coupling", "program": "dft", "known_error": "In our tests on 54 crystals with direct gaps over 1.2 eV, it missed the refractive index measured below the gap by 3% on average, while Abbe numbers were about a quarter too high, and absorption near the edge was often only half the measured."}, "notes": ["If this gap lies between the filled and the empty d levels of Pd, excitations within that shell can absorb light far below it.", "The onsets share the error of HSE06's gap. We have no test on such crystals, and in our tests on nine compounds of Pd, Pt or Ir without moments, none an oxide, fluoride or chloride, HSE06 missed the measured gap by 0.3 eV on average, either way.", "Coordinates of k are in the reciprocal axes of the conventional cell.", "The remaining notes are on the crystal's structure and ground state.", "In our tests on compounds of Rh, Ir, Pd, Pt or Au with oxygen or a halogen, the gap in r²SCAN was typically 30 to 50% narrower than HSE06's, which may itself be too wide."], "caution": "Some of these results are doubtful; see the notes after them.", "values": {"refractive_index_at_long_wavelengths": 1.7, "electronic_permittivity": 2.87, "refractive_index_at_589_nm": 1.72, "refractive_index_at_589_nm_by_polarisation": {"along a": 1.76, "along b": 1.75, "along c": 1.64}, "birefringence_at_long_wavelengths": 0.11, "birefringence_at_589_nm": 0.122, "abbe_number": 44, "onset_of_direct_absorption_at_1_per_μm_eV": 4.21, "onset_above_band_gap_eV": 0.24, "onset_of_direct_absorption_at_10_per_μm_eV": 6.02, "direct_absorption_at_589_nm_per_μm": 0, "efficiency_of_an_ideal_solar_cell_0.5_μm_thick_by_direct_absorption_percent": 0.0}, "structure": {"cell": {"a": 12.495, "b": 4.582, "c": 4.271}, "sites": [["Pd", "2a", 0, 0, 0], ["P", "4f", 0.1722, 0.5, 0], ["O", "4g", 0.25, 0.3523, 0.25], ["O", "8i", 0.1135, 0.2642, 0.8287]], "relaxed_in": "r²SCAN", "starting_structure": "a measured one from the Crystallography Open Database"}, "ground_state": {"method": "r²SCAN", "program": "dft", "energy_above_hull_meV_per_atom": 0, "magnetic_order": "none"}, "notes_on_the_results": {"notes": ["Every transition is moved up by 1.79 eV, which makes the least direct gap 4.06 eV, as in HSE06. The band gap in HSE06 is 3.97 eV, and without phonons nothing is absorbed between the two.", "The transition across r²SCAN's least direct gap, at a point near k = (0, 0, 0.45), is weak: its Kane energy 2|p|²/m is 0.02 eV, as a mean over polarisations (0.05 along a, 0.00 along b and 0.00 along c). Several states lie at each end, and the Kane energy is summed over those at one end. The first transition at that point whose mean Kane energy is 1 eV or more lies 2.61 eV higher.", "Some polarisation reaches 1 per μm at 4.08 eV, and at 4.56 eV all of them do, a spread of 0.49 eV. By axis, it is first reached at 4.08 eV along a, 4.18 eV along b and 4.56 eV along c.", "Up to 11 eV, the mean ε₂, smoothed, has peaks of 0.22 at 4.7 eV, 1.5 at 6.2 eV, 3.3 at 6.8 eV and 2.0 at 9.2 eV.", "Spin–orbit coupling, which is left out, narrows the band gap by 0.05 eV, and may move the onsets by as much."]}, "run_times": {"this_property": ["HSE06 single point with band energies (18 atoms, 36 k-points, bands at 7 k-points): 2.0 min on 16 vCPUs (Intel Xeon).", "r²SCAN single point with independent-particle optics, 2 runs (18 atoms, 72 k-points): 10 s (1 k-point for the optics, 36 empty bands) and 3.9 min (64 empty bands) on 4 vCPUs.", "Together these used 48 vCPU-minutes."]}}